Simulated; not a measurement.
{"formula": "MnTi2Se2S2", "space_group": "C2/m", "property": "magnetic ground state among collinear orders", "method": {"name": "r²SCAN", "program": "dft", "known_error": "On metals of V to Ni other than oxides and halides in our tests, it told rightly whether a magnet has a net moment or is an antiferromagnet in 82 of 96, made strong magnets' net moments 14% too large on average, and gave moments to 13 of 22 that have no magnetic order. Its competing phases and elements may have used any of our builds. Put on one zero, their energies agreed within 0.13 meV per atom in nine of ten, but about one magnetic run in fifty ended in another state."}, "notes": ["The moments are spins alone, and a site's is that within a sphere whose radius is about 0.4 of its atom's shortest bond.", "In our tests r²SCAN made most magnetic metals' net moments too large, a few by over half. A weak moment can be several times too large, and even a large one may not be real.", "Without a U, r²SCAN can turn an insulating sulfide or selenide with moments into a metal, as r²SCAN did GaV₄S₈ in our tests, though most such metals had no gap in HSE06 either."], "caution": "Some of these results are doubtful; see the notes after them.", "values": {"magnetic_order": "ferrimagnetic", "kind_of_order_is_decided_in_this_method": false, "net_moment_μB_per_formula_unit": 3.0, "magnetisation_T": 0.26, "site_moments_μB": {"Mn": 4.15, "Ti": -0.6, "Se": 0.06}, "spin_polarisation_at_fermi_level_percent": -98, "whole_band_gap_of_the_insulating_spin_eV": 0.21, "list_of_orders": [{"order": "parallel spins on Mn with Ti opposed", "energy_meV_per_magnetic_atom": 0}, {"order": "spins opposed in none of the Mn–Mn pairs at 3.58 Å, all at 6.25 Å and none at 6.98 Å", "energy_meV_per_magnetic_atom": 1.5}, {"order": "spins opposed in half of the Mn–Mn pairs at 3.58 Å, none at 6.25 Å and 1/4 at 6.98 Å", "energy_meV_per_magnetic_atom": 21}, {"order": "spins opposed in half of the Mn–Mn pairs at 3.58 Å, half at 6.25 Å and 1/4 at 6.98 Å", "energy_meV_per_magnetic_atom": 26}, {"order": "spins opposed in all of the Mn–Mn pairs at 3.58 Å, none at 6.25 Å and half at 6.98 Å (0.4 μB on Ti)", "energy_meV_per_magnetic_atom": 43}]}, "structure": {"cell": {"a": 13.487, "b": 3.584, "c": 6.246, "beta": 116.02}, "sites": [["Mn", "2a", 0, 0, 0], ["Ti", "4i", 0.2561, 0, 0.2149], ["Se", "4i", 0.3658, 0, 0.6952], ["S", "4i", 0.1254, 0, 0.7993]], "relaxed_in": "r²SCAN", "starting_structure": "a calculated one from the Open Quantum Materials Database"}, "ground_state": {"method": "r²SCAN", "program": "dft", "energy_above_hull_meV_per_atom": 8}, "notes_on_the_results": {"notes": ["By their coarse meshes of k-points, the list's energies can be several meV off.", "The polarisation is averaged over about 0.1 eV, and is negative since it favours the minority spin.", "The magnetic order is undecided, since the lowest states are too close to rank with confidence. One of them has opposed spins and no net moment, and the values are for another. Spins are opposed in all of the Mn–Ti pairs at 3.11 Å and in none of the Ti–Ti pairs at 3.17 Å.", "This is the lowest state found from nine collinear starts. The list's distances and energies, per Mn or Ti atom, are from rougher runs with fewer k-points, on the structure relaxed from parallel spins. With the two compared states relaxed and with the full k-points, the best other state whose large spins aren't parallel lies 1.4 meV per Mn or Ti atom higher. The list leaves out further states, from +48 up.", "It is a half-metal, with its gap in the majority spin."]}}